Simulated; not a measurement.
{"formula": "MgRhGa", "space_group": "I4mm", "property": "optical response and colour of a metal", "method": {"name": "r²SCAN", "program": "dft", "known_error": "In our tests on 21 metals, its reflectance near 633 nm missed the measured one by 4 percentage points in the median, but by 19 to 28 in copper, TiN and AuAl₂, and in an earlier test by 38 in VN."}, "notes": ["The spectrum is that of independent particles, without local fields or spin–orbit coupling. The free electrons' damping isn't calculated, but taken as 0.1 eV. The transitions between bands are smeared by 0.1 eV, and their lifetimes, which would smooth peaks and dips, are left out.", "A reflectance is a flat surface's at normal incidence, and the colour is that of its mirror reflection in daylight. They and ε are means over polarisations. The film is free-standing and has that mean ε, and the sunlight is AM1.5G. The sphere is far smaller than the wavelength, and a value for a range is a mean over photon energy. The dip is the lowest clear local minimum from 390 to 750 nm, and its place is only rough.", "These are the figures of the magnetic order that is given, and can change much with that order. The plasma energy and colour can be far off if the moments are false.", "The lowest plasmon is taken as the first energy at which ε₁ rises through zero with an ε₂ under 2, or under 5 if that zero is sharp. The strongest peak of energy loss can lie far higher. Over 8 eV ε₁ often grazes zero, so the plasmon can be many eV wide, and another zero could have counted. Its energy hasn't been tested against measurement."], "caution": "The crystal's structure or ground state is in some doubt; see the notes after the results.", "structure": {"cell": {"a": 3.154, "c": 9.226}, "sites": [["Mg", "2a", 0, 0, 0], ["Rh", "2a", 0, 0, 0.3265], ["Ga", "2a", 0, 0, 0.6917]], "relaxed_in": "r²SCAN", "starting_structure": "a calculated one from the Alexandria database"}, "values": {"unscreened_plasma_energy_of_free_electrons_eV": 4.8, "least_unscreened_plasma_energy_over_polarisations_eV": 4.7, "polarisation_of_plasmon_and_onset": "none, as they are those of the mean ε", "lowest_plasmon_eV": 16.99, "interband_onset_eV": null, "reflectance_percent": {"450 nm": 44, "550 nm": 43, "633 nm": 46, "650 nm": 47}, "permittivity_at_633_nm": {"ε1": 0.95, "ε2": 13}, "dip_in_reflectance": {"wavelength_nm": 520, "reflectance_percent": 42}, "interband_ε2": {"0.5 eV": 31, "0.75 eV": 22, "1 eV": 15, "1.25 eV": 15, "1.5 eV": 20, "2 eV": 13, "3 eV": 14, "5 eV": 8.5}, "colour_CIELAB": {"L*": 72, "a*": 3, "b*": -1, "C*": 3}, "sunlight_absorbed_by_an_opaque_piece_percent": 48, "daylight_through_a_10_nm_film_percent": 33, "width_of_hyperbolic_range_eV": 0.0, "absorption_of_a_small_sphere_in_water_um2_per_um3": {"400 to 700 nm": 15, "700 to 1350 nm": 7.5}, "mean_interband_ε2_from_800_to_2500_nm": 19}, "ground_state": {"method": "r²SCAN", "program": "dft", "energy_above_hull_meV_per_atom": 67, "magnetic_order": "ferromagnetic"}, "notes_on_the_results": {"notes": ["The free electrons' plasma energy is 4.80 eV (4.7 across c and 5.0 along c). The mean ε₁ first rises through zero at 1.18 eV, but with an ε₂ of 16 that is too damped to count as a plasmon. The lowest zero that is sharp, or has little loss, is the plasmon at 16.99 eV.", "Up to 8 eV, the mean ε₂ of the transitions between bands has local peaks of 20 at 1.5 eV and 15 at 4.2 eV. It is already over 1 at 0.3 eV, the lowest energy that is looked at, so no onset is given. A clear window, in which it stays under 1 just above the plasmon, is looked for only where the plasmon lies under 5 eV.", "At 633 nm, by axis, ε is 2.7 + 12i across c and −2.5 + 15i along c. Depending on the polarisation, it reflects 42% across c and 53% along c, a contrast of 10 points by the unrounded values.", "Between 0.5 and 5 eV, a small sphere of it in water absorbs with its most prominent peak at 3.60 eV, where its cross-section for each volume is 31 μm² per μm³ and ε is 1.5 + 9.1i for the polarisation that absorbs most. By 5 eV that cross-section has risen further, to 62. The sphere's plasmon needs ε₁ near −3.5 and a small ε₂.", "From 3.29 eV to 4.29 eV, ε₁ is negative for one polarisation and positive for another, and that is the widest of several such stretches. But to count as hyperbolic it has to be larger in size than ε₂ in both, and no such range is 0.05 eV wide. Within that stretch it comes nearest at 4.23 eV, where ε is 1.8 + 16i across c and −1.2 + 13i along c.", "The remaining notes are on the crystal's structure and ground state.", "DFT often gives a metal weak moments that the real one lacks, so this one's may not be real."]}, "run_times": {"this_property": ["r²SCAN single point with independent-particle optics (3 atoms, 4,608 k-points, 41 bands, k·p interpolation between the k-points, spin-polarised): 88 s on 4 vCPUs (AMD EPYC)."]}}